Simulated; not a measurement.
{"formula": "C12H10BiCl3N2", "space_group": "P-1", "property": "electric field gradients and quadrupole couplings", "method": {"name": "r²SCAN+rVV10", "program": "dft", "known_error": "In our tests on 74 crystals, 83 quadrupole couplings of various elements lay typically 10% from the measured ones, and within 25% four times in five, though small ones can be far off."}, "notes": ["The gradients are for atoms at rest. Vzz is the tensor's principal value of largest size. A coupling is the size of eQVzz/h, for the isotope's tabulated quadrupole moment Q (Stone, IAEA, INDC(NDS)-0833, 2021, and for Bi arXiv:2503.19488). A site's number counts its element's sites in the structure's order. The gradients are calculated with harder PAW data than usual, which can change the gradients at elements other than Bi by about a tenth.", "Spin–orbit coupling is left out, which can move the gradients at and beside Bi. In our tests it moved some heavy elements' by next to nothing, and Bi's in Bi₂Se₃ by over half.", "Our tests had no ²H, and no ¹⁴N in a molecule. Where water or a CH₃, NH₃ or NH₄ group turns, a measured coupling is an average, and can be far smaller."], "caution": "The crystal's structure or ground state is in some doubt; see the notes after the results.", "values": {"sites": {"N1": {"Vzz_1e21_V_per_m2": -6.1, "asymmetry": 0.12, "isotope": "14N", "quadrupole_coupling_size_MHz": 3.01, "highest_NQR_line_MHz": 2.35}, "N2": {"Vzz_1e21_V_per_m2": -6.13, "asymmetry": 0.11, "isotope": "14N", "quadrupole_coupling_size_MHz": 3.03, "highest_NQR_line_MHz": 2.36}, "H1": {"Vzz_1e21_V_per_m2": 2.69, "asymmetry": 0.08, "isotope": "2H", "quadrupole_coupling_size_MHz": 0.186, "highest_NQR_line_MHz": 0.143}, "H2": {"Vzz_1e21_V_per_m2": 2.75, "asymmetry": 0.07, "isotope": "2H", "quadrupole_coupling_size_MHz": 0.19, "highest_NQR_line_MHz": 0.146}, "H3": {"Vzz_1e21_V_per_m2": 2.63, "asymmetry": 0.07, "isotope": "2H", "quadrupole_coupling_size_MHz": 0.182, "highest_NQR_line_MHz": 0.14}, "H4": {"Vzz_1e21_V_per_m2": 2.65, "asymmetry": 0.08, "isotope": "2H", "quadrupole_coupling_size_MHz": 0.183, "highest_NQR_line_MHz": 0.141}, "H5": {"Vzz_1e21_V_per_m2": 2.68, "asymmetry": 0.06, "isotope": "2H", "quadrupole_coupling_size_MHz": 0.185, "highest_NQR_line_MHz": 0.141}, "H6": {"Vzz_1e21_V_per_m2": 2.68, "asymmetry": 0.09, "isotope": "2H", "quadrupole_coupling_size_MHz": 0.185, "highest_NQR_line_MHz": 0.143}, "H7": {"Vzz_1e21_V_per_m2": 2.66, "asymmetry": 0.09, "isotope": "2H", "quadrupole_coupling_size_MHz": 0.184, "highest_NQR_line_MHz": 0.142}, "H8": {"Vzz_1e21_V_per_m2": 2.73, "asymmetry": 0.07, "isotope": "2H", "quadrupole_coupling_size_MHz": 0.189, "highest_NQR_line_MHz": 0.145}, "H9": {"Vzz_1e21_V_per_m2": 2.75, "asymmetry": 0.08, "isotope": "2H", "quadrupole_coupling_size_MHz": 0.19, "highest_NQR_line_MHz": 0.146}, "H10": {"Vzz_1e21_V_per_m2": 2.64, "asymmetry": 0.09, "isotope": "2H", "quadrupole_coupling_size_MHz": 0.182, "highest_NQR_line_MHz": 0.141}, "C1": {"Vzz_1e21_V_per_m2": 3.65, "asymmetry": 0.65}, "C2": {"Vzz_1e21_V_per_m2": 3.49, "asymmetry": 0.11}, "C3": {"Vzz_1e21_V_per_m2": 3.9, "asymmetry": 0.7}, "C4": {"Vzz_1e21_V_per_m2": 3.89, "asymmetry": 0.68}, "C5": {"Vzz_1e21_V_per_m2": 4.37, "asymmetry": 0.14}, "C6": {"Vzz_1e21_V_per_m2": 3.7, "asymmetry": 0.07}, "C7": {"Vzz_1e21_V_per_m2": 3.67, "asymmetry": 0.07}, "C8": {"Vzz_1e21_V_per_m2": 3.61, "asymmetry": 0.71}, "C9": {"Vzz_1e21_V_per_m2": 3.92, "asymmetry": 0.44}, "C10": {"Vzz_1e21_V_per_m2": 4.4, "asymmetry": 0.13}, "C11": {"Vzz_1e21_V_per_m2": 3.49, "asymmetry": 0.06}, "C12": {"Vzz_1e21_V_per_m2": 3.82, "asymmetry": 0.45}, "Bi": {"Vzz_1e21_V_per_m2": 13.0, "asymmetry": 0.1, "Vzz_axis": "towards a neighbouring N", "isotope": "209Bi", "quadrupole_coupling_size_MHz": 132, "highest_NQR_line_MHz": 22.0}, "Cl1": {"Vzz_1e21_V_per_m2": 13.2, "asymmetry": 0.11, "isotope": "35Cl", "quadrupole_coupling_size_MHz": 26.0, "highest_NQR_line_MHz": 13.0}, "Cl2": {"Vzz_1e21_V_per_m2": -4.45, "asymmetry": 0.22, "isotope": "35Cl", "quadrupole_coupling_size_MHz": 8.79, "highest_NQR_line_MHz": 4.43}, "Cl3": {"Vzz_1e21_V_per_m2": 13.6, "asymmetry": 0.07, "isotope": "35Cl", "quadrupole_coupling_size_MHz": 26.9, "highest_NQR_line_MHz": 13.5}}}, "structure": {"cell": {"a": 8.786, "b": 9.181, "c": 9.752, "alpha": 75.25, "beta": 64.61, "gamma": 73.96}, "sites": [["N", "2i", 0.1056, 0.1509, 0.2017], ["N", "2i", 0.2573, 0.2231, 0.7334], ["H", "2i", 0.0508, 0.6669, 0.8769], ["H", "2i", 0.1043, 0.5291, 0.1122], ["H", "2i", 0.1533, 0.396, 0.5976], ["H", "2i", 0.27, 0.983, 0.2851], ["H", "2i", 0.3023, 0.5895, 0.5982], ["H", "2i", 0.327, 0.5934, 0.1438], ["H", "2i", 0.3748, 0.0637, 0.8676], ["H", "2i", 0.4367, 0.1603, 0.2824], ["H", "2i", 0.4639, 0.76, 0.1228], ["H", "2i", 0.4762, 0.6626, 0.6869], ["C", "2i", 0.0592, 0.3007, 0.1555], ["C", "2i", 0.1454, 0.4085, 0.1499], ["C", "2i", 0.2398, 0.1046, 0.2444], ["C", "2i", 0.2391, 0.3668, 0.6583], ["C", "2i", 0.2846, 0.3624, 0.1961], ["C", "2i", 0.3228, 0.4737, 0.6589], ["C", "2i", 0.3318, 0.2051, 0.2434], ["C", "2i", 0.3639, 0.1812, 0.8085], ["C", "2i", 0.3689, 0.4783, 0.1954], ["C", "2i", 0.4318, 0.4327, 0.7392], ["C", "2i", 0.4531, 0.2805, 0.8137], ["C", "2i", 0.4858, 0.4519, 0.2579], ["Bi", "2i", 0.0767, 0.0388, 0.7574], ["Cl", "2i", 0.0584, 0.7609, 0.4166], ["Cl", "2i", 0.1979, 0.8308, 0.9813], ["Cl", "2i", 0.3284, 0.8968, 0.5516]], "relaxed_in": "r²SCAN+rVV10", "starting_structure": "a measured one from the Crystallography Open Database"}, "ground_state": {"method": "r²SCAN+rVV10", "program": "dft", "energy_above_hull_meV_per_atom": 211, "magnetic_order": "none"}, "notes_on_the_results": {"notes": ["By Löwdin's projections, Bi's p orbital along the axis of Vzz holds 0.59 electrons, and the two across it 0.61 each on average. These counts move charge from anions to cations, so they compare only between sites with like neighbours, and to about 0.03 electron. In our tests an imbalance of under 0.2 electron followed the gradient poorly.", "The remaining notes are on the crystal's structure and ground state.", "Spin–orbit coupling narrows the gap in r²SCAN+rVV10 little, if at all. In our tests on such compounds of Pb, Bi or Po, that gap was typically 20 to 30% narrower than HSE06's, which may itself be too wide."]}, "run_times": {"this_property": ["r²SCAN+rVV10 single point with electric field gradients (56 atoms, 80 k-points, 800 eV cutoff): 1.8 min on 16 vCPUs (AMD EPYC).", "r²SCAN+rVV10 single point (56 atoms, 80 k-points): 50 s on 16 vCPUs (AMD EPYC).", "Together these used 42 vCPU-minutes."]}}